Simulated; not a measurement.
{"formula": "MgIn12Bi3", "space_group": "P4/mmm", "property": "Bader charges", "method": {"name": "r²SCAN, with Bader's analysis of the density", "program": "our DFT code", "known_error": "In our tests on over 100 crystals, our DFT code's and VASP's mean charges of an element differed by 0.01 e in the median, and by about 0.3 e at most, in perchlorates, where our DFT code's match a calculation with all the electrons."}, "notes": ["Sites are numbered by element in the order of the structure's list, and are given only where an element's atoms differ by 0.05 e or more.", "A Bader charge is not an oxidation state: in a salt it's usually smaller, and in an alloy it also counts how the atoms share the space.", "Our own script averages the atoms' charges, and gives any maximum of the density on a bond between two like atoms of a non-metal or metalloid to those atoms.", "Electrons between the atoms, as in an electride, count as an atom's unless the density has a maximum there.", "The values leave out spin–orbit coupling."], "values": {"mean_charges_e": {"Mg": 1.29, "In": -0.03, "Bi": -0.29}, "charges_of_unlike_sites_e": {"In1": -0.23, "In2": 0.08, "In3": 0.06, "In4": -0.19, "In5": 0.1}, "mean_basin_volumes_Å3": {"Mg": 10.4, "In": 27.6, "Bi": 32.6}}, "structure": {"cell": {"a": 4.967, "c": 17.803}, "sites": [["Mg", "1a", 0, 0, 0], ["In", "1c", 0.5, 0.5, 0], ["In", "1d", 0.5, 0.5, 0.5], ["In", "2h", 0.5, 0.5, 0.2474], ["In", "4i", 0, 0.5, 0.1166], ["In", "4i", 0, 0.5, 0.3719], ["Bi", "1b", 0, 0, 0.5], ["Bi", "2g", 0, 0, 0.2394]], "relaxed_in": "r²SCAN", "starting_structure": "a calculated one from the Alexandria database"}, "ground_state": {"method": "r²SCAN", "program": "our DFT code", "energy_above_hull_meV_per_atom": 95, "magnetic_order": "none"}, "run_times": {"this_property": ["Our DFT code, r²SCAN single point with Bader charges (16 atoms, 486 k-points): 22 s on 16 vCPUs (AMD EPYC)."]}}